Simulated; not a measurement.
{"formula": "BaGd2Sc2O7", "space_group": "P4_2/mnm", "property": "relaxed structure and formation energy", "method": {"name": "r²SCAN", "program": "dft", "known_error": "On oxides and halides in our tests, it missed measured formation enthalpies by 0.07 eV per atom and volumes by 1% on average. Its competing phases and elements may have used any of our builds. Put on one zero, their energies agreed within 0.13 meV per atom in nine of ten, but about one magnetic run in fifty ended in another state."}, "notes": ["A learned potential took the relaxation's first steps, and DFT finished it. No distortion of lower symmetry was looked for, except any that an order of spins or orbitals brings, so the crystal may be unstable against one.", "The hull is built from a list of measured and predicted phases of these elements, in the same method. Most of those were relaxed by a learned potential and then loosely by DFT, which in a few left the potential's cell as it was.", "In our tests the cohesive energies of 22 transition metals missed by 0.4 eV per atom on average, and a compound carries its elements' errors in proportion.", "A label such as O1 counts that element's sites, in the structure's order.", "Our list of phases has no other structure of this formula, so none was compared.", "The gap in r²SCAN is typically 20 to 30% too narrow, by our tests.", "r²SCAN can choose the wrong magnetic order, or give one to a crystal that really has none."], "caution": "Some of these results are doubtful; see the notes after them.", "structure": {"cell": {"a": 5.78, "c": 19.909}, "sites": [["Ba", "4f", 0.2387, 0.2387, 0], ["Gd", "8j", 0.2195, 0.2195, 0.1854], ["Sc", "8j", 0.2406, 0.2406, 0.3958], ["O", "4e", 0, 0, 0.0951], ["O", "4e", 0, 0, 0.3667], ["O", "4g", 0.2859, 0.7141, 0], ["O", "8h", 0, 0.5, 0.1171], ["O", "8j", 0.3207, 0.3207, 0.2876]], "relaxed_in": "r²SCAN", "before_relaxation": {"source": "a calculated one from the Materials Project", "space_group": "P4_2/mnm", "cell": {"a": 5.828, "c": 20.064}, "sites": [["Ba", "4f", 0.2361, 0.2361, 0], ["Gd", "8j", 0.2165, 0.2165, 0.1856], ["Sc", "8j", 0.2385, 0.2385, 0.3958], ["O", "4e", 0, 0, 0.0957], ["O", "4e", 0, 0, 0.3656], ["O", "4g", 0.2869, 0.7131, 0], ["O", "8h", 0, 0.5, 0.1169], ["O", "8j", 0.321, 0.321, 0.2871]]}}, "values": {"formation_energy_eV_per_atom": -3.671, "energy_above_hull_meV_per_atom": 0, "cohesive_energy_eV_per_atom": 6.84, "band_gap_eV": 4.11, "gap_is_direct": false, "least_direct_gap_eV": 4.17, "density_g_per_cm3": 6.53, "volume_Å3_per_atom": 13.86, "magnetic_order": "antiferromagnetic", "kind_of_order_is_decided_in_this_method": false, "net_moment_μB_per_formula_unit": 0.0, "dimensions_of_bonding": 3, "is_polar": false, "nearest_neighbours_Å": {"Sc–O": 2.05, "Gd–O": 2.2, "Ba–O": 2.72}, "neighbours": {"Ba": "12 O at 2.72 to 3.41 Å [distorted BaO₁₂ cuboctahedron]", "Gd": "7 O at 2.20 to 2.54 Å", "Sc": "6 O at 2.05 to 2.25 Å [ScO₆ octahedron, angles 78 to 100°]", "O1": "2 Sc at 2.13 Å (170° apart), 2 Gd at 2.54 Å and 2 Ba at 2.72 Å", "O2 and O4": "2 Sc at 2.05 to 2.06 Å (147 to 166° apart), 2 Gd at 2.47 to 2.52 Å and 2 Ba at 3.10 to 3.41 Å", "O3": "2 Sc at 2.09 Å (168° apart) and 4 Ba (2 at 2.76 and 2 at 3.04 Å)", "O5": "3 Gd (1 at 2.20 and 2 at 2.38 Å) and 1 Sc at 2.25 Å"}, "shortest_distances_of_other_pairs_Å": {"Gd–Sc": 3.21, "Ba–Sc": 3.55, "Gd–Gd": 3.59, "Ba–Gd": 3.69, "Ba–Ba": 3.9, "Sc–Sc": 3.93}, "lowest_mixture_of_other_formulas": [{"formula": "BaGdScO4", "space_group": "Cmcm", "share_of_atoms": 0.583, "formation_energy_eV_per_atom": -3.569, "structure_is_from": "our own calculations"}, {"formula": "GdScO3", "space_group": "Pnma", "share_of_atoms": 0.417, "formation_energy_eV_per_atom": -3.801, "structure_is_from": "the Materials Project"}], "energy_above_that_mixture_meV_per_atom": -5}, "notes_on_the_results": {"notes": ["Through its 12 O, Ba shares faces with 4 Ba, 2 Gd and 8 Sc, and corners with 4 Ba and 8 Gd. Through its 7 O, Gd shares faces with 1 Ba, 1 Gd and 2 Sc, edges with 2 Sc, and corners with 4 Ba, 7 Gd and 1 Sc. Through its 6 O, Sc shares faces with 4 Ba and 2 Gd, edges with 2 Gd, and corners with 1 Gd and 5 Sc (Sc–O–Sc 147 to 170°).", "The formation energy is relative to bcc Ba, ferromagnetic hcp Gd, hcp Sc (ferromagnetic in r²SCAN, unlike the real metal; the moments lower that metal by about 40 meV per Sc atom) and O₂ molecules.", "The relaxed crystal is itself among the listed phases, one from the Materials Project, and the Materials Project or the COD lists a sample in its space group.", "The magnetic order is undecided, since the lowest states are too close to rank with confidence.", "The gap depends on the order: in r²SCAN and on the same k-points, another state, with a net moment of 3.5 μB per formula unit, has a gap that is 0.07 eV narrower.", "The band gap is indirect, from a point near k = (0.25, 0.25, 0) to Γ. The least direct gap lies at Γ. Here k is in the reciprocal axes of the conventional cell."]}, "run_times": {"relaxation_and_ground_state": ["The learned potential PET-OMat, first guess at the structure, which DFT may not use (48 atoms): 10 s on 4 vCPUs (AMD EPYC).", "r²SCAN single point, 29 runs (spin-polarised): from 15 s (48 atoms, 16 k-points, light settings) to 1.7 min (48 atoms, 64 k-points) on 16 vCPUs (AMD EPYC), summing to 15 min.", "r²SCAN relaxation (48 atoms, 16 k-points, spin-polarised, 7 steps): 37 s on 16 vCPUs (AMD EPYC).", "r²SCAN single point with band energies, 2 runs (48 atoms, 64 k-points, spin-polarised): 75 s (bands at 20 k-points) and 1.9 min (bands at 58 k-points) on 16 vCPUs (AMD EPYC).", "Together these used 4.9 vCPU-hours."]}}